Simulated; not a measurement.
{"formula": "BaMgIrZn2", "space_group": "P4/mmm", "property": "electric field gradients and quadrupole couplings", "method": {"name": "r²SCAN", "program": "dft", "known_error": "These runs use's own PAW data, which differ from the ground state's."}, "notes": ["The gradients are for atoms at rest. Vzz is the tensor's principal value of largest size. A coupling is the size of eQVzz/h, for the isotope's tabulated quadrupole moment Q (Stone, IAEA, INDC(NDS)-0833, 2021).", "Spin–orbit coupling is left out, which can move the gradients at and beside Ir. In our tests it moved some heavy elements' by next to nothing, and Bi's in Bi₂Se₃ by over half."], "caution": "Some of these results are doubtful; see the notes after them.", "values": {"sites": {"Ba": {"Vzz_1e21_V_per_m2": -1.68, "asymmetry": 0.0, "isotope": "137Ba", "quadrupole_coupling_size_MHz": 9.57, "highest_NQR_line_MHz": 4.78}, "Mg": {"Vzz_1e21_V_per_m2": -4.69, "asymmetry": 0.0, "isotope": "25Mg", "quadrupole_coupling_size_MHz": 22.6, "highest_NQR_line_MHz": 6.77}, "Ir": {"Vzz_1e21_V_per_m2": 13.2, "asymmetry": 0.0, "Vzz_axis": "along c (towards a neighbouring Mg)", "isotope": "191Ir", "quadrupole_coupling_size_MHz": 260, "highest_NQR_line_MHz": 130}, "Zn": {"Vzz_1e21_V_per_m2": -14.1, "asymmetry": 0.1, "isotope": "67Zn", "quadrupole_coupling_size_MHz": 41.5, "highest_NQR_line_MHz": 12.4}}}, "structure": {"cell": {"a": 4.932, "c": 4.959}, "sites": [["Ba", "1a", 0, 0, 0], ["Mg", "1c", 0.5, 0.5, 0], ["Ir", "1d", 0.5, 0.5, 0.5], ["Zn", "2e", 0, 0.5, 0.5]], "relaxed_in": "r²SCAN", "starting_structure": "a calculated one from the Alexandria database"}, "ground_state": {"method": "r²SCAN", "program": "dft", "energy_above_hull_meV_per_atom": 32, "magnetic_order": "none"}, "notes_on_the_results": {"notes": ["By Löwdin's projections in the DFT code, Ir's d orbitals hold 8.66 electrons, and dxy + dx²−y² − (dxz + dyz)/2 − dz² is −0.11, with z along the axis of Vzz. These counts move charge from anions to cations, so they compare only between sites with like neighbours, and to about 0.03 electron. A positive imbalance makes Vzz more positive, but uneven p orbitals, which aren't counted, often outweigh it.", "The gradient at Ir is less sure than the known error says.", "At Ba, Mg and Zn, a coarser mesh of k-points may change the gradient by up to a quarter, or by 0.04 × 10²¹ V/m² where it is small."]}, "run_times": {"this_property": ["r²SCAN single point with electric field gradients (5 atoms, 3,168 k-points): 42 s on 4 vCPUs (Intel Xeon).", "r²SCAN single point with electric field gradients on a coarser k-mesh as a check (5 atoms, 1,458 k-points): 18 s on 4 vCPUs (Intel Xeon).", "r²SCAN single point (5 atoms, 686 k-points): 16 s on 4 vCPUs (AMD EPYC).", "Together these used 5.1 vCPU-minutes."]}}